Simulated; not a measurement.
{"formula": "Sr2AgAuBi2", "space_group": "P3m1", "property": "Mössbauer parameters", "of": {"nucleus": "197Au"}, "method": {"name": "r²SCAN+rVV10", "program": "dft", "known_error": "Those of linear gold(I) were 11 to 38% too small, and those of square-planar gold(III) up to 1.9 mm/s off, most of all where the measured one is near zero."}, "notes": ["Spin–orbit coupling is left out, which can move the gradients at and beside Au and Bi. In our tests it moved some heavy elements' by next to nothing, and Bi's in Bi₂Se₃ by over half.", "The line was fitted to shifts from −1.47 to +2.45 mm/s, so one outside that range may be further off."], "structure": {"cell": {"a": 4.851, "c": 8.612}, "sites": [["Sr", "1a", 0, 0, 0], ["Sr", "1a", 0, 0, 0.4979], ["Ag", "1b", "1/3", "2/3", 0.7288], ["Au", "1c", "2/3", "1/3", 0.2293], ["Bi", "1b", "1/3", "2/3", 0.2612], ["Bi", "1c", "2/3", "1/3", 0.7586]], "relaxed_in": "r²SCAN+rVV10", "starting_structure": "a calculated one from the Open Quantum Materials Database"}, "values": {"sites": {"Au": {"isomer_shift_mm_per_s": null, "quadrupole_splitting_mm_per_s": 3.05, "Vzz_1e21_V_per_m2": 28.8, "asymmetry": 0, "Vzz_axis": "along c"}}}, "ground_state": {"method": "r²SCAN+rVV10", "program": "dft", "energy_above_hull_meV_per_atom": 0, "magnetic_order": "none"}, "notes_on_the_results": {"notes": ["The parameters are for atoms at rest. Velocities are for the γ ray of 77.3 keV. The splitting has the sign of eQVzz, for the ground level's tabulated quadrupole moment Q of +547 mb (Stone, IAEA, INDC(NDS)-0833, 2021).", "At Au the isomer shift comes out as +3.01 mm/s.", "By Löwdin's projections in the DFT code, Au's d orbitals hold 9.72 electrons, and dxy + dx²−y² − (dxz + dyz)/2 − dz² is −0.06, with z along the axis of Vzz. These counts move charge from anions to cations, so they compare only between sites with like neighbours, and to about 0.03 electron. A positive imbalance makes Vzz more positive, but uneven p orbitals, which aren't counted, often outweigh it.", "The isomer shift is against a source in Pt, from the density at the nucleus by a straight line that is fitted to the measured shifts of 12 sites. It misses those by nearly a fifth of their range, so the shift isn't given as a value."]}, "run_times": {"this_property": ["r²SCAN+rVV10 single point with electric field gradients (6 atoms, 2,890 k-points): 79 s on 4 vCPUs (Intel Xeon).", "r²SCAN+rVV10 single point with electric field gradients on a coarser k-mesh as a check (6 atoms, 1,352 k-points): 65 s on 4 vCPUs (Intel Xeon).", "r²SCAN+rVV10 single point (6 atoms, 576 k-points): 31 s on 4 vCPUs (AMD EPYC).", "Together these used 12 vCPU-minutes."]}}